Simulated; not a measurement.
{"formula": "LaNb(PO4)2(SO4)", "space_group": "Cc", "property": "electric field gradients and quadrupole couplings", "method": {"name": "r²SCAN", "program": "dft", "known_error": "In our tests on 74 crystals, 83 quadrupole couplings of various elements lay typically 10% from the measured ones, and within 25% four times in five, though small ones can be far off."}, "notes": ["The gradients are for atoms at rest. Vzz is the tensor's principal value of largest size. A coupling is the size of eQVzz/h, for the isotope's tabulated quadrupole moment Q (Stone, IAEA, INDC(NDS)-0833, 2021). A site's number counts its element's sites in the structure's order.", "The remaining notes are on the crystal's structure and ground state.", "The gap in r²SCAN is typically 20 to 30% too narrow, by our tests."], "caution": "The crystal's structure or ground state is in some doubt; see the notes after the results.", "structure": {"cell": {"a": 15.672, "b": 9.022, "c": 9.307, "beta": 124.98}, "sites": [["La", "4a", -0.006, 0.2481, -0.0089], ["Nb", "4a", 0.2193, 0.2609, 0.6654], ["P", "4a", 0.1425, 0.4775, 0.8586], ["P", "4a", 0.4691, 0.345, 0.855], ["S", "4a", 0.2398, 0.0687, 0.3648], ["O", "4a", 0.0633, 0.4369, 0.2004], ["O", "4a", 0.0672, 0.2406, 0.5092], ["O", "4a", 0.1005, 0.3615, 0.9171], ["O", "4a", 0.1699, 0.1606, 0.2137], ["O", "4a", 0.216, 0.4124, 0.5152], ["O", "4a", 0.2172, 0.3983, 0.8187], ["O", "4a", 0.217, 0.092, 0.8142], ["O", "4a", 0.2229, 0.0914, 0.506], ["O", "4a", 0.3478, 0.097, 0.431], ["O", "4a", 0.3704, 0.2532, 0.8091], ["O", "4a", 0.4635, 0.5039, 0.4166], ["O", "4a", 0.4717, 0.3477, 0.6971]], "relaxed_in": "r²SCAN", "starting_structure": "a calculated one from the Materials Project"}, "values": {"sites": {"La": {"Vzz_1e21_V_per_m2": 20.1, "asymmetry": 0.47, "isotope": "139La", "quadrupole_coupling_size_MHz": 100, "highest_NQR_line_MHz": 21.0}, "Nb": {"Vzz_1e21_V_per_m2": -8.48, "asymmetry": 0.44, "Vzz_axis": "towards a neighbouring O", "isotope": "93Nb", "quadrupole_coupling_size_MHz": 65.6, "highest_NQR_line_MHz": 10.8}, "P1": {"Vzz_1e21_V_per_m2": -5.67, "asymmetry": 0.44}, "P2": {"Vzz_1e21_V_per_m2": -4.79, "asymmetry": 0.49}, "S": {"Vzz_1e21_V_per_m2": -3.01, "asymmetry": 0.41, "isotope": "33S", "quadrupole_coupling_size_MHz": 5.05, "highest_NQR_line_MHz": 2.6}, "O1": {"Vzz_1e21_V_per_m2": 8.31, "asymmetry": 0.09, "isotope": "17O", "quadrupole_coupling_size_MHz": 5.14, "highest_NQR_line_MHz": 1.54}, "O2": {"Vzz_1e21_V_per_m2": 9.12, "asymmetry": 0.18, "isotope": "17O", "quadrupole_coupling_size_MHz": 5.65, "highest_NQR_line_MHz": 1.68}, "O3": {"Vzz_1e21_V_per_m2": 8.32, "asymmetry": 0.08, "isotope": "17O", "quadrupole_coupling_size_MHz": 5.15, "highest_NQR_line_MHz": 1.54}, "O4": {"Vzz_1e21_V_per_m2": 13.2, "asymmetry": 0.05, "isotope": "17O", "quadrupole_coupling_size_MHz": 8.17, "highest_NQR_line_MHz": 2.45}, "O5": {"Vzz_1e21_V_per_m2": 9.41, "asymmetry": 0.04, "isotope": "17O", "quadrupole_coupling_size_MHz": 5.82, "highest_NQR_line_MHz": 1.75}, "O6": {"Vzz_1e21_V_per_m2": 8.96, "asymmetry": 0.07, "isotope": "17O", "quadrupole_coupling_size_MHz": 5.55, "highest_NQR_line_MHz": 1.66}, "O7": {"Vzz_1e21_V_per_m2": 14.5, "asymmetry": 0.17, "isotope": "17O", "quadrupole_coupling_size_MHz": 8.98, "highest_NQR_line_MHz": 2.68}, "O8": {"Vzz_1e21_V_per_m2": 15.0, "asymmetry": 0.18, "isotope": "17O", "quadrupole_coupling_size_MHz": 9.26, "highest_NQR_line_MHz": 2.76}, "O9": {"Vzz_1e21_V_per_m2": 13.2, "asymmetry": 0.07, "isotope": "17O", "quadrupole_coupling_size_MHz": 8.19, "highest_NQR_line_MHz": 2.46}, "O10": {"Vzz_1e21_V_per_m2": 9.22, "asymmetry": 0.17, "isotope": "17O", "quadrupole_coupling_size_MHz": 5.71, "highest_NQR_line_MHz": 1.7}, "O11": {"Vzz_1e21_V_per_m2": 8.33, "asymmetry": 0.16, "isotope": "17O", "quadrupole_coupling_size_MHz": 5.16, "highest_NQR_line_MHz": 1.54}, "O12": {"Vzz_1e21_V_per_m2": 8.34, "asymmetry": 0.16, "isotope": "17O", "quadrupole_coupling_size_MHz": 5.16, "highest_NQR_line_MHz": 1.54}}}, "ground_state": {"method": "r²SCAN", "program": "dft", "energy_above_hull_meV_per_atom": 62, "magnetic_order": "none"}, "notes_on_the_results": {"notes": ["By Löwdin's projections, Nb's d orbitals hold 2.89 electrons, and dxy + dx²−y² − (dxz + dyz)/2 − dz² is −0.04, with z along the axis of Vzz. These counts move charge from anions to cations, so they compare only between sites with like neighbours, and to about 0.03 electron. A positive imbalance makes Vzz more positive, but uneven p orbitals, which aren't counted, often outweigh it.", "The remaining notes are on the crystal's structure and ground state.", "The crystal's relaxation moved far from the starting structure."]}, "run_times": {"this_property": ["r²SCAN single point with electric field gradients (34 atoms, 4×4×4 k-mesh): 24 s on 16 vCPUs (AMD EPYC).", "r²SCAN single point (34 atoms, 4×4×4 k-mesh): 30 s on 16 vCPUs (AMD EPYC).", "Together these used 14 vCPU-minutes."]}}